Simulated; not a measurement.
{"material": "amorphous Ga₂Ti₂O₇ on monolayer MoSe₂", "family": "amorphous insulators on monolayer channels", "design": {"channel": "MoSe2", "host": "Ga", "guest": "Ti", "share": 0.5, "nitrogen": 0}, "what": "one cell of amorphous Ga₂Ti₂O₇", "formula": "Ga20Ti20O70", "method": "Quenched from the melt with the learned potential PET-MAD, which also gave the vibrations, and relaxed with its cell in r²SCAN (our DFT code). The gap with vibrations is from one snapshot, so its difference from the gap at rest is noisy. A gap is at Γ. It passes over one filled level for every 20 anions, and up to as many empty ones that are spread over fewer than ten atoms. The optical permittivity is from r²SCAN in VASP.", "check_against_measurements": {"summary": "This method failed its check, against 20 barriers for holes by photoemission on MoS₂ and WS₂ of one or more layers. A change of insulator was 1.31 eV off (root mean square), where 0.5 was allowed and predicting no change gives 1.28. The values were 1.0 eV off, and the worst, one each of TiO₂ and ZnO, 2.5 eV. Three changes of channel on silica were 0.95 eV off, against 0.57. Six conduction edges by internal photoemission were from 0.4 eV too low to 1.4 eV too high. These figures are from before hydrogen was tethered to the anions in the melt. The channel's gap, which the barrier for electrons subtracts, is unchecked, as are the density, the permittivity and the bonds.", "properties": {}}, "caveats": ["By our own rule, a cell is partly crystallised if its cations' strongest Bragg peak is over half a perfect crystal's. Glassy ones have 0.15 to 0.4 of it, and some lie between.", "The hybrid's gaps of these glasses can miss those of real films by about 2 eV either way. Silica's is 9.9 eV against a measured 8.9 (Afanas'ev and Stesmans, 2000)."], "quench_ps": 15.3, "partly_crystallised": false, "density_g_cm3": 3.947, "optical_permittivity_zz": 3.902, "gap_ev": {"r2scan": 3.664, "hse06": 4.85, "dielectric_dependent_pbe0": 5.683, "dielectric_dependent_pbe0_with_vibrations": 5.374}, "cations": {"Ga": {"anions_around": 4.4, "median_bond_angstrom": 1.883}, "Ti": {"anions_around": 5.2, "median_bond_angstrom": 1.922}}, "largest_force_left_ev_angstrom": 0.049, "structure_from_learned_potential": {"lattice_angstrom": [[11.362, 0.0, 0.0], [0.0, 11.362, 0.0], [0.0, 0.0, 11.362]], "sites_fractional": [["O", 0.6004, 0.896, 0.163], ["O", 0.446, 0.9447, 0.9716], ["O", 0.8175, 0.5566, 0.0787], ["O", 0.7229, 0.0666, 0.5839], ["O", 0.0538, 0.1401, 0.7501], ["Ga", 0.2152, 0.1715, 0.7419], ["O", 0.8024, 0.8688, 0.9496], ["O", 0.0228, 0.7639, 0.0323], ["O", 0.5701, 0.0513, 0.3929], ["Ti", 0.2052, 0.7577, 0.0169], ["O", 0.2711, 0.6635, 0.6307], ["Ga", 0.4628, 0.9723, 0.1288], ["O", 0.6332, 0.3233, 0.6797], ["O", 0.623, 0.5278, 0.4966], ["Ga", 0.0233, 0.132, 0.1703], ["O", 0.95, 0.6224, 0.2492], ["Ga", 0.865, 0.3851, 0.815], ["Ti", 0.7052, 0.8276, 0.2594], ["Ga", 0.9688, 0.6234, 0.0868], ["Ti", 0.3968, 0.032, 0.6002], ["Ga", 0.5871, 0.3787, 0.4318], ["O", 0.7233, 0.2913, 0.4509], ["O", 0.2128, 0.4872, 0.728], ["Ga", 0.6482, 0.4905, 0.6908], ["O", 0.0392, 0.8387, 0.3669], ["O", 0.1973, 0.7802, 0.1869], ["O", 0.2694, 0.8647, 0.4489], ["O", 0.5074, 0.4602, 0.3147], ["O", 0.6888, 0.6477, 0.275], ["O", 0.5051, 0.9167, 0.5838], ["O", 0.7408, 0.3788, 0.2373], ["Ga", 0.9498, 0.126, 0.8796], ["O", 0.3023, 0.5178, 0.1792], ["O", 0.7113, 0.8293, 0.6058], ["O", 0.8727, 0.291, 0.6696], ["O", 0.1771, 0.2241, 0.5826], ["Ti", 0.3582, 0.5734, 0.7548], ["Ti", 0.5055, 0.7806, 0.9299], ["Ti", 0.8992, 0.4199, 0.5347], ["O", 0.383, 0.702, 0.0241], ["Ti", 0.7753, 0.9006, 0.8036], ["O", 0.3907, 0.6418, 0.3604], ["O", 0.8067, 0.5138, 0.6349], ["O", 0.377, 0.3387, 0.0516], ["O", 0.0979, 0.0184, 0.2641], ["Ti", 0.8104, 0.6946, 0.6367], ["O", 0.4749, 0.4832, 0.6968], ["Ga", 0.3146, 0.0004, 0.8892], ["Ti", 0.5624, 0.7813, 0.6741], ["O", 0.44, 0.72, 0.7906], ["O", 0.9237, 0.2806, 0.9319], ["O", 0.8317, 0.0481, 0.8049], ["O", 0.8989, 0.6911, 0.4987], ["Ti", 0.0113, 0.6848, 0.3895], ["Ga", 0.0162, 0.1768, 0.586], ["O", 0.1514, 0.2217, 0.1143], ["Ti", 0.9397, 0.9814, 0.3703], ["Ti", 0.3488, 0.4744, 0.3218], ["Ga", 0.4722, 0.3029, 0.6672], ["O", 0.8935, 0.1189, 0.2852], ["O", 0.7831, 0.9243, 0.3877], ["O", 0.2644, 0.1493, 0.9084], ["Ti", 0.7946, 0.5282, 0.2459], ["Ti", 0.1169, 0.5102, 0.8643], ["O", 0.3569, 0.4952, 0.8998], ["Ti", 0.1993, 0.8909, 0.2941], ["O", 0.4851, 0.1356, 0.6633], ["O", 0.9704, 0.5073, 0.8157], ["O", 0.9793, 0.0382, 0.5071], ["Ti", 0.4065, 0.5236, 0.0531], ["Ga", 0.3084, 0.2397, 0.1576], ["O", 0.8512, 0.8585, 0.1941], ["O", 0.6266, 0.6966, 0.965], ["Ga", 0.4252, 0.0691, 0.3345], ["O", 0.975, 0.0486, 0.0301], ["O", 0.2134, 0.8957, 0.9536], ["O", 0.306, 0.3037, 0.3065], ["Ga", 0.7326, 0.2214, 0.6028], ["Ga", 0.0457, 0.3403, 0.0439], ["Ti", 0.5536, 0.6439, 0.4044], ["Ga", 0.3087, 0.3159, 0.9098], ["Ga", 0.1803, 0.531, 0.5709], ["Ga", 0.6864, 0.5468, 0.9809], ["O", 0.1604, 0.6444, 0.4376], ["O", 0.0308, 0.4825, 0.5688], ["O", 0.2705, 0.4417, 0.4713], ["O", 0.0641, 0.504, 0.04], ["Ga", 0.9207, 0.8919, 0.0532], ["O", 0.3337, 0.1065, 0.4605], ["O", 0.3366, 0.2894, 0.7523], ["Ti", 0.8602, 0.2886, 0.3162], ["O", 0.4569, 0.3093, 0.5048], ["O", 0.3564, 0.9401, 0.2519], ["O", 0.9583, 0.3002, 0.183], ["O", 0.8795, 0.4598, 0.3764], ["Ga", 0.2921, 0.2731, 0.4709], ["O", 0.5575, 0.502, 0.0673], ["O", 0.1836, 0.656, 0.8946], ["O", 0.8799, 0.7771, 0.7462], ["O", 0.6577, 0.6529, 0.7114], ["Ti", 0.6545, 0.9595, 0.4907], ["O", 0.2896, 0.012, 0.7238], ["O", 0.7202, 0.4568, 0.8513], ["Ti", 0.3168, 0.7217, 0.4864], ["O", 0.477, 0.7001, 0.5485], ["O", 0.4327, 0.1306, 0.1798], ["O", 0.1496, 0.3525, 0.9089], ["O", 0.6012, 0.8018, 0.3926], ["O", 0.6036, 0.873, 0.809], ["O", 0.9531, 0.2717, 0.4621]]}, "structure_after_r2scan": {"lattice_angstrom": [[11.12, -0.012, 0.083], [-0.012, 11.415, 0.012], [0.083, 0.012, 11.509]], "sites_fractional": [["O", 0.6174, 0.9269, 0.1543], ["O", 0.4436, 0.9417, 0.9684], ["O", 0.8054, 0.5489, 0.1021], ["O", 0.7239, 0.0698, 0.5927], ["O", 0.0522, 0.1441, 0.7452], ["Ga", 0.2186, 0.1705, 0.744], ["O", 0.7998, 0.8581, 0.9652], ["O", 0.0192, 0.7526, 0.037], ["O", 0.5809, 0.0689, 0.3957], ["Ti", 0.2003, 0.7503, 0.013], ["O", 0.2747, 0.6537, 0.6241], ["Ga", 0.4682, 0.9801, 0.1199], ["O", 0.6257, 0.3194, 0.7064], ["O", 0.6522, 0.5383, 0.4064], ["Ga", 0.0367, 0.1114, 0.1601], ["O", 0.9388, 0.6302, 0.259], ["Ga", 0.8607, 0.3782, 0.828], ["Ti", 0.7142, 0.8549, 0.2547], ["Ga", 0.9582, 0.6159, 0.1001], ["Ti", 0.3878, 0.0305, 0.5956], ["Ga", 0.5988, 0.373, 0.4026], ["O", 0.7301, 0.3031, 0.4746], ["O", 0.2079, 0.4838, 0.731], ["Ga", 0.6446, 0.4873, 0.722], ["O", 0.0494, 0.8358, 0.3686], ["O", 0.2037, 0.77, 0.1819], ["O", 0.281, 0.8496, 0.443], ["O", 0.4819, 0.4125, 0.2958], ["O", 0.6947, 0.6892, 0.2578], ["O", 0.5039, 0.92, 0.5836], ["O", 0.7286, 0.3756, 0.2643], ["Ga", 0.9521, 0.1252, 0.8779], ["O", 0.2875, 0.5167, 0.1788], ["O", 0.7039, 0.8152, 0.5831], ["O", 0.8645, 0.298, 0.6835], ["O", 0.1926, 0.2155, 0.5833], ["Ti", 0.3504, 0.5736, 0.7594], ["Ti", 0.4983, 0.7776, 0.9234], ["Ti", 0.891, 0.4158, 0.5443], ["O", 0.3773, 0.6981, 0.0183], ["Ti", 0.7733, 0.8951, 0.8213], ["O", 0.4057, 0.6355, 0.3472], ["O", 0.7826, 0.5141, 0.6259], ["O", 0.3704, 0.3378, 0.0548], ["O", 0.1164, 0.0054, 0.2513], ["Ti", 0.8043, 0.694, 0.6355], ["O", 0.4737, 0.4885, 0.6946], ["Ga", 0.3084, 0.9969, 0.8884], ["Ti", 0.5594, 0.7805, 0.6675], ["O", 0.4318, 0.7231, 0.7837], ["O", 0.9193, 0.2743, 0.9413], ["O", 0.8301, 0.042, 0.816], ["O", 0.9028, 0.6892, 0.5038], ["Ti", 0.0138, 0.6833, 0.3916], ["Ga", 0.0299, 0.1704, 0.5779], ["O", 0.1434, 0.224, 0.1144], ["Ti", 0.9519, 0.9803, 0.3612], ["Ti", 0.3381, 0.4668, 0.3195], ["Ga", 0.4685, 0.3083, 0.6621], ["O", 0.9194, 0.1291, 0.2784], ["O", 0.792, 0.9357, 0.3922], ["O", 0.2604, 0.1466, 0.9094], ["Ti", 0.7769, 0.5324, 0.2788], ["Ti", 0.1089, 0.5089, 0.8662], ["O", 0.36, 0.4901, 0.9005], ["Ti", 0.2119, 0.8779, 0.288], ["O", 0.474, 0.1387, 0.6509], ["O", 0.9596, 0.5063, 0.8187], ["O", 0.9961, 0.0368, 0.4957], ["Ti", 0.3954, 0.5208, 0.0565], ["Ga", 0.3042, 0.2417, 0.1646], ["O", 0.874, 0.8917, 0.203], ["O", 0.6203, 0.6933, 0.9598], ["Ga", 0.4355, 0.0594, 0.3305], ["O", 0.9871, 0.0417, 0.0202], ["O", 0.2072, 0.8898, 0.9538], ["O", 0.274, 0.3004, 0.3094], ["Ga", 0.7253, 0.225, 0.6179], ["Ga", 0.0405, 0.3431, 0.0499], ["Ti", 0.5626, 0.6773, 0.3834], ["Ga", 0.307, 0.3141, 0.9128], ["Ga", 0.1786, 0.5221, 0.5728], ["Ga", 0.682, 0.5489, 0.9996], ["O", 0.1656, 0.631, 0.4291], ["O", 0.0227, 0.4857, 0.58], ["O", 0.2765, 0.4373, 0.4769], ["O", 0.0586, 0.5067, 0.0391], ["Ga", 0.9287, 0.8891, 0.0532], ["O", 0.3358, 0.099, 0.4504], ["O", 0.3369, 0.2898, 0.7575], ["Ti", 0.8759, 0.297, 0.3197], ["O", 0.4688, 0.3116, 0.5013], ["O", 0.3729, 0.9295, 0.2476], ["O", 0.9554, 0.3389, 0.1942], ["O", 0.8855, 0.4629, 0.3855], ["Ga", 0.3034, 0.2675, 0.4665], ["O", 0.5484, 0.5092, 0.0839], ["O", 0.1872, 0.6525, 0.886], ["O", 0.8689, 0.7802, 0.746], ["O", 0.6518, 0.654, 0.7161], ["Ti", 0.6571, 0.9703, 0.4927], ["O", 0.2849, 0.0092, 0.7262], ["O", 0.7173, 0.4591, 0.8693], ["Ti", 0.321, 0.7058, 0.4782], ["O", 0.4887, 0.6988, 0.5337], ["O", 0.4279, 0.1309, 0.1808], ["O", 0.1451, 0.354, 0.9129], ["O", 0.5915, 0.8364, 0.3763], ["O", 0.6034, 0.8708, 0.8031], ["O", 0.961, 0.2735, 0.4713]]}, "run_times": ["r²SCAN and HSE06 on the channel in our DFT code, 2 runs (3 to 12 atoms): 10 to 58 s each on 16 vCPUs (AMD EPYC).", "melt, quench and vibrations of the glass with PET-MAD, 6 runs (110 atoms): 2,395 to 4,242 s each on 4 vCPUs (AMD EPYC).", "r²SCAN relaxation of the glass in our DFT code, 6 runs (110 atoms): 220 to 949 s each on 16 vCPUs (AMD EPYC, Intel Xeon).", "levels of the glass in our DFT code, once with HSE06 and twice with dielectric-dependent PBE0, 6 runs (110 atoms): 337 to 811 s each on 16 vCPUs (AMD EPYC, Intel Xeon).", "melt and quench of the film with PET-MAD, 16 runs (144 atoms): 2,376 to 3,022 s each on 4 vCPUs (AMD EPYC).", "relaxation of the sheet on the film with PET-MAD and D3, 16 runs (180 atoms): 436 to 710 s each on 4 vCPUs (AMD EPYC).", "r²SCAN+rVV10 relaxation of the stack in our DFT code, 16 runs (180 atoms): 80 to 238 s each on 16 vCPUs (AMD EPYC, Intel Xeon)."]}